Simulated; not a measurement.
{"formula": "LiBa4Mo2N7", "space_group": "P2/c", "property": "refractive index and optical absorption", "method": {"name": "r²SCAN by independent particles, moved to HSE06's gap, without excitons, local fields, phonons or spin–orbit coupling", "program": "dft", "known_error": "In our tests on 54 crystals with direct gaps over 1.2 eV, it missed the refractive index measured below the gap by 3% on average, while Abbe numbers were about a quarter too high, and absorption near the edge was often only half the measured."}, "notes": ["The onsets share the error of HSE06's gap. In our tests on 150 semiconductors to which it gave 1 to 4 eV, HSE06 missed the measured gap by 0.3 eV on average, and was up to about 1 eV too narrow in ionic ones.", "Coordinates of k are in the reciprocal axes of the conventional cell.", "The remaining notes are on the crystal's structure and ground state.", "The gap in r²SCAN is typically 20 to 30% too narrow, by our tests."], "values": {"refractive_index_at_long_wavelengths": 2.44, "electronic_permittivity": 5.96, "refractive_index_at_589_nm": 2.61, "refractive_index_at_589_nm_by_polarisation": {"at 7° from c": 2.55, "along b": 2.62, "nearly perpendicular to the bc plane": 2.66}, "birefringence_at_long_wavelengths": 0.099, "birefringence_at_589_nm": 0.11, "abbe_number": 10, "onset_of_direct_absorption_at_1_per_μm_eV": 3.11, "onset_above_band_gap_eV": 0.27, "onset_of_direct_absorption_at_10_per_μm_eV": 3.34, "direct_absorption_at_589_nm_per_μm": 0, "efficiency_of_an_ideal_solar_cell_0.5_μm_thick_by_direct_absorption_percent": 3.5}, "structure": {"cell": {"a": 10.401, "b": 6.456, "c": 17.253, "beta": 117.31}, "sites": [["Li", "4g", 0.1352, 0.0367, 0.2604], ["Ba", "2e", 0, 0.5112, 0.25], ["Ba", "2f", 0.5, 0.8089, 0.25], ["Ba", "4g", 0.1972, 0.3511, 0.1208], ["Ba", "4g", 0.2408, 0.2202, 0.4843], ["Ba", "4g", 0.3465, 0.2717, 0.9251], ["Mo", "4g", 0.019, 0.1695, 0.5985], ["Mo", "4g", 0.4526, 0.2726, 0.3461], ["N", "2a", 0, 0, 0], ["N", "2f", 0.5, 0.2582, 0.25], ["N", "4g", 0.0682, 0.0268, 0.8473], ["N", "4g", 0.0743, 0.4217, 0.934], ["N", "4g", 0.2079, 0.2185, 0.6758], ["N", "4g", 0.2565, 0.3145, 0.307], ["N", "4g", 0.444, 0.4878, 0.0831], ["N", "4g", 0.4807, 0.0333, 0.0908]], "relaxed_in": "r²SCAN", "starting_structure": "a measured one from the Crystallography Open Database"}, "ground_state": {"method": "r²SCAN", "program": "dft", "energy_above_hull_meV_per_atom": 0, "magnetic_order": "none"}, "notes_on_the_results": {"notes": ["Every transition is moved up by 0.66 eV, which makes the least direct gap 2.89 eV, as in HSE06. The band gap in HSE06 is 2.84 eV, and without phonons nothing is absorbed between the two.", "The transition across r²SCAN's least direct gap, at the zone-boundary point k = (0, 0.5, 0), is weak: its Kane energy 2|p|²/m is 0.04 eV, as a mean over polarisations. That is summed over the 2 transitions within about 0.03 eV of the lowest. The first transition at that point whose mean Kane energy is 1 eV or more lies 0.77 eV higher.", "Some polarisation reaches 1 per μm at 3.08 eV, and at 3.18 eV all of them do, a spread of 0.10 eV. The first polarisation lies at 4° from a and the last at 42° from c, 79° apart.", "Up to 10 eV, the mean ε₂, smoothed by 0.1 eV, has peaks of 6.9 at 4.6 eV and 6.8 at 7.3 eV.", "Sunlight (AM1.5G) offers 2.8 mA/cm² above the band gap of 2.84 eV, of which a film 500 nm thick on a mirror, with no reflection at its front, absorbs 1.5 by direct transitions. With only the radiative loss of a perfect absorber with that gap, a film's efficiency would be 3.5%."]}, "run_times": {"this_property": ["HSE06 single point with band energies (56 atoms, 9 k-points, bands at 10 k-points): 62 s on 32 vCPUs (AMD EPYC).", "r²SCAN single point with independent-particle optics (56 atoms, 18 k-points, 533 bands, k·p interpolation between the k-points): 82 s on 16 vCPUs (AMD EPYC).", "r²SCAN single point with independent-particle optics (56 atoms, 18 k-points, 1 k-point for the optics, 206 empty bands): 47 s on 16 vCPUs (AMD EPYC).", "Together these used 67 vCPU-minutes."]}}